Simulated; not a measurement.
{"formula": "Ga2O3", "space_group": "C2/m", "property": "the band gap in LAK, TASK, mTASK or HLE17, semilocal stand-ins for a hybrid", "method": {"name": "a meta-GGA made for gaps, starting from the crystal as relaxed in r²SCAN", "program": "VASP 6.6.1", "settings": {"functional": "HLE17"}, "run_in": "HLE17", "in_general": "Each meta-GGA is self-consistent on the ground state's structure and magnetic order, without spin–orbit coupling. In our tests against measured gaps, mean errors for s–p semiconductors and wide-gap insulators were: TASK +0.1 and −0.5 eV, mTASK +0.4 and +0.5, LAK −0.2 and −2.4, HLE17 −0.3 and −1.7, and r²SCAN −0.6 and −2.5. All were low for oxides with empty d shells, and TASK averaged −0.7 in oxides and fluorides. VASP gives the levels, and our own scripts find the band edges. Any check in GPAW calls Libxc through a wrapper of our own for LAK and HLE17, and makes some of its PAW files afresh.", "caveats": ["HLE17's authors scaled its exchange and correlation empirically, partly to match semiconductors' measured band gaps, and this crystal may have been among those used."]}, "structure": {"cell": {"a": 12.257, "b": 3.039, "c": 5.808, "beta": 103.8}, "sites": [["Ga", "4i", 0.0905, 0, 0.2948], ["Ga", "4i", 0.3413, 0, 0.1855], ["O", "4i", 0.1642, 0, 0.6091], ["O", "4i", 0.1733, 0, 0.0635], ["O", "4i", 0.4963, 0, 0.7562]], "relaxed_in": "r²SCAN", "starting_structure": "a measured one from the Crystallography Open Database"}, "values": {"band_gap_in_HLE17_in_eV": 3.12, "excess_of_the_least_direct_gap_over_the_band_gap_in_HLE17_in_eV": 0.08}, "notes_on_the_results": {"notes": ["Band gap in HLE17, by VASP, on the structure that r²SCAN gave: 3.12 eV, indirect, from a point near k = (1, 0.08, −0.5) to Γ. The least direct gap is 3.21 eV, at Γ. Here k is in the reciprocal axes of the conventional cell.", "Band gap in r²SCAN itself, by our DFT code in the ground state: 3.02 eV, indirect, from a point near k = (1, 0.1, −0.5) to Γ."]}, "run_times": {"this_calculation": ["VASP, HLE17 ground state and band-edge search (10 atoms, 96 k-points): 3.7 min on 16 vCPUs (AMD EPYC)."]}}